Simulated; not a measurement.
{"formula": "TlH2PO3", "space_group": "Pna2_1", "property": "orbital make-up of the electronic states", "method": {"name": "r²SCAN, with Löwdin's projections of the states", "program": "our DFT code", "known_error": "In our tests on 61 crystals, our DFT code and VASP agreed within 0.05 eV on a centre and 1 point on a share nine times in ten, but another choice of orbitals often changes a share by 10 to 60% of itself, and typically moves a centre by 0.1 eV, or by 0.3 for an early metal's d and 0.7 for a metal's p."}, "notes": ["Our DFT code projects the states on free atoms' orbitals, made orthogonal by Löwdin's method, and our own script averages over energy, so counts and shares are approximate.", "A shell's centre is the mean energy of the middle 80% of its filled states, over all its element's atoms, and its marks are the means around their 10% and 90% points. Its count includes its share of the bonds, so a formally empty shell has one too.", "What a shell has below the lowest energy that is counted, as in the 2s bands of N, O and F, is left out, so its count can be short.", "Energies are from the valence-band top, and states are counted down to −12 eV, or −17 for Tl 6s. A shell may have gaps between its marks, so its centre is a mean and needn't be a level. Weight in a distant band can pull a mark far out, and the centre too.", "The shares of the highest filled and the lowest empty state are means over any states that are degenerate with them. Those within 0.3 eV can differ, since a flatter band nearby can outweigh that state.", "The rest of the states lies in shells that aren't named, such as most elements' outer s, or in no orbital, as between the atoms.", "These states are calculated without spin–orbit coupling, which would split Tl 6p.", "The remaining notes are on the crystal's structure and ground state.", "The gap in r²SCAN is typically 20 to 30% too narrow, by our tests.", "With spin–orbit coupling a gap in r²SCAN is usually too narrow, so it needn't be nearer the real one than the gap without."], "values": {"filled_shells": {"Tl 6s": {"electrons_per_atom": 1.9, "centre_eV": -2.4, "lower_mark_eV": -5.4, "upper_mark_eV": -0.3}, "Tl 6p": {"electrons_per_atom": 0.5, "centre_eV": -2.83, "lower_mark_eV": -5.8, "upper_mark_eV": -0.5}, "H 1s": {"electrons_per_atom": 0.7, "centre_eV": -5.32, "lower_mark_eV": -9.4, "upper_mark_eV": -1.3}, "P 3p": {"electrons_per_atom": 1.5, "centre_eV": -5.72, "lower_mark_eV": -8.1, "upper_mark_eV": -3.0}, "O 2p": {"electrons_per_atom": 5.0, "centre_eV": -3.15, "lower_mark_eV": -7.3, "upper_mark_eV": -1.1}}, "shares_within_0.3_eV_of_the_valence_band_top_percent": {"O 2p": 55, "Tl 6s": 34, "Tl 6p": 6, "H 1s": 2, "P 3p": 1, "the rest": 2}, "shares_within_0.3_eV_of_the_conduction_band_bottom_percent": {"Tl 6p": 83, "O 2p": 4, "P 3p": 2, "H 1s": 1, "the rest": 10}, "shares_of_the_highest_filled_state_percent": {"O 2p": 54, "Tl 6s": 35, "Tl 6p": 8, "H 1s": 1, "P 3p": 1, "the rest": 2}, "shares_of_the_lowest_empty_state_percent": {"Tl 6p": 83, "O 2p": 3, "P 3p": 2, "H 1s": 1, "the rest": 10}}, "structure": {"cell": {"a": 6.655, "b": 6.842, "c": 8.879}, "sites": [["Tl", "4a", 0.0079, 0.0556, 0], ["H", "4a", 0.0543, 0.3917, 0.3688], ["H", "4a", 0.2186, 0.6969, 0.2185], ["P", "4a", 0.0333, 0.5091, 0.747], ["O", "4a", 0.1334, 0.6535, 0.6438], ["O", "4a", 0.1491, 0.5885, 0.1606], ["O", "4a", 0.1671, 0.3507, 0.8133]], "relaxed_in": "r²SCAN", "starting_structure": "a calculated one from the Materials Cloud three-dimensional crystals database, as copied in the data set Massive Atomic Diversity"}, "ground_state": {"method": "r²SCAN", "program": "our DFT code", "energy_above_hull_meV_per_atom": 9, "magnetic_order": "none"}, "run_times": {"this_property": ["Our DFT code, r²SCAN single point with density of states (28 atoms, 48 k-points, 504-point k-mesh for the density of states): 81 s on 16 vCPUs (AMD EPYC)."]}}